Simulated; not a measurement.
{"subject": "AlP with Ge on 3.12% of the Al sites (7.6×10²⁰ cm⁻³)", "series": ["Dopants on 3.12% of the Al sites of AlP (7.6×10²⁰ cm⁻³)", "Ge on Al in AlP"], "host": {"name": "AlP", "space_group": "F-43m", "conventional_vectors_ang": {"a": [5.478, 0.0, 0.0], "b": [0.0, 5.478, 0.0], "c": [0.0, 0.0, 5.478]}, "about": "Its lattice was relaxed beforehand in our DFT code, with r²SCAN.", "conduction_edge_at": "X", "valence_edge_at": "Γ"}, "cell": {"about": "One neutral dopant in a periodic cell with the undoped lattice, so the dopants form an ordered array, all of them substitutional, with no pairs, clusters or compensating defects. It doesn't show whether so much can be dissolved, or how much of it would be active in a real sample. In particular, one neutral dopant can't form a negative DX centre by taking another's electron.", "formula": "Al31P32Ge", "nearest_dopants_apart_ang": 11.0, "vectors_ang": [[10.957, 0.0, 0.0], [0.0, 10.957, 0.0], [0.0, 0.0, 10.957]]}, "structure": {"method": "r²SCAN in VASP 6.6.1 (our patched build), on a k-mesh of 3×3×3, through Γ, with our own optimiser. PBEsol first relaxed 6 starts with no symmetry in a cell of 64 atoms: the dopant on its site, with its neighbours moved out or in, with a bond broken in either of two ways, and shaken. r²SCAN then relaxed the lowest few there, each with the symmetry that it nearly had, and the best once more with no symmetry and a bond stretched. A form with less symmetry is taken only if it's lower by about 0.03 eV. In r²SCAN, a dopant whose valence differs from the replaced atom's began with a moment, and unless one is given lost it, or was lower without it. A hybrid's own relaxation, which wasn't run, might trap a carrier that this leaves free.", "site": "Al site, beside 4 P", "point_group": "-43m", "keeps_the_site's_symmetry": true, "dopant's_move_ang": 0.0, "bonds_ang": ["P 2.388", "P 2.388", "P 2.388", "P 2.388"], "the_replaced_atom's_bonds_ang": ["P 2.372", "P 2.372", "P 2.372", "P 2.372"], "atoms_near_the_dopant_ang": ["Ge 0.000 0.000 0.000", "P 1.378 1.378 1.378", "P 1.378 -1.378 -1.379", "P -1.378 1.378 -1.379", "P -1.378 -1.378 1.378", "Al -0.018 2.748 2.748", "Al 0.018 2.748 -2.748", "Al 0.018 -2.748 2.748", "Al -0.018 -2.748 -2.748", "Al 2.748 -0.018 2.748", "Al 2.748 0.018 -2.748", "Al 2.748 2.748 -0.018", "Al 2.748 -2.748 0.018", "Al -2.748 0.018 2.748", "Al -2.748 -0.018 -2.748", "Al -2.748 2.748 0.018", "Al -2.748 -2.748 -0.018"]}, "lattice_strain": {"method": "r²SCAN in VASP 6.6.1 (our patched build): the doped cell's stress, less the undoped cell's and corrected for the plane waves' cutoff and the forces left on its atoms, over the host's stiffness. This is the strain that would free the cell, to first order, averaged over the dopant's orientations. It includes the free carriers' own effect. The bands below are at the undoped lattice, and the gap's further change is the undoped host's under this strain, in r²SCAN.", "known_error": "Against measured lattices, for 17 dopants in Si, Ge, diamond, GaAs, GaSb and two oxides, the median error in the strain over the dopants' density was 0.25 Å³, or 9%, with every sign right, which passed our check. In those oxides, Nb's in SrTiO₃ was 1% too large, and Sn's in In₂O₃ 37% too small. It has no layered host.", "mean_linear_strain_percent": -0.022, "linear_strain_over_the_dopants'_density_ang3": -0.29, "gap's_further_change_eV": -0.001}, "bands": {"method": "Each method is a self-consistent run in VASP 6.6.1 (our patched build) on the structure above, with a Gaussian smearing of 0.08 eV and no spin–orbit coupling. Our own script unfolds its orbitals by projecting them on the host's Bloch states. A doped cell's band edge is where most of the weight of the host's edge state has gone, so the dopant's own states may lie in the gap beyond it. Where the dopant splits degenerate states, an edge or valley is the mean of those that fold onto one k-point of the cell. Changes are from the same cell with no dopant, and an edge's own shift is against the mean potential at the cores of the host's atoms beyond the dopant's neighbours. A share on an atom is that of the weight within all the atoms' spheres. Carriers count as free where over half of their orbital (or 35%, if that gives a whole number of them) lies on the host's few states nearest the edge, or nearly all on its nearest dozen, and the edge itself holds some. Two filled orbitals that share one such state evenly count as one. The plane waves reach 430 eV, with the PAW files Al_GW, Ge_d_GW and P_GW. The undoped host's Fermi surface for that many carriers comes from fine k-meshes of its primitive cell, in the same method, at 0 K, and gives the rigid bands' values. The unfolded band's shift and slope at 2 pairs of k-points then give the values with the dopant, and those with the same carriers in a uniform background in its place. Those points lie away from the array's Bragg planes, on HSE06's surface for the nearest of 0.5, 1, 2 or 3 carriers in the cell. An ordered array also slows an orbital just by mixing in the host's states that it folds nearby, as a random alloy wouldn't. So the slope is divided by that which the same mixture of up to 14 of the nearest would have in the rigid bands. The Fermi level and the edges keep the array's repulsion between those states, except among nearly level ones, whose mean is taken. The optical mass is ne²/ε₀ωp², with ωp unscreened, so a measured plasma edge lies lower by about √ε∞. It has no enhancement by phonons. None of these functionals has the carriers' dynamical screening, which narrows a real doped crystal's gap, and only the hybrid has part of their exchange. Levels are from the doped cell's valence edge, and their ranges are over the k-points that were run. The dopant's own are the states with over a quarter of their weight on it, within the energies that were looked at.", "known_error": "The masses missed our check against measured plasma energies: for 10 pairs of host and dopant, HSE06's median error was 32%, and the meta-GGAs' 19 to 34%. In HSE06, Mo in In₂O₃ got no mass, and counts as a miss. P in Ge was within 1%, Sn in In₂O₃ about 10% too light, C in GaAs 45% too heavy, and Nb in SrTiO₃ 65% too light. Two labs' masses for Al in ZnO themselves differ by a factor of 1.8. The rise of the absorption edge, or of the Fermi level over the valence edge, missed our check: for 10 donors in oxides and GaN, HSE06's was always above the measured one, by a median of 0.24 eV, or 82%, and the meta-GGAs' by 0.23 to 0.29 eV. It had the right order in 39 of the 41 pairs of one lab's samples that differ by over 0.05 eV. The gap's narrowing by carriers missed our check: for Si in β-Ga₂O₃ and Zn in GaAs, HSE06 gave only about 12% of that inferred from measurements, and the meta-GGAs about 5%. Which of a dopant's carriers are bound, and its own levels, weren't checked against measurements, and one dopant in a cell can't be a mixture of charge states. Mo on 6.25% of In₂O₃'s In sites has no free electrons here in HSE06, though measured Mo-doped films have 2 to 5×10²⁰ cm⁻³. In our tests on F in ZnO and Al in Si, a cutoff of 620 eV with finer grids moved the meta-GGAs' change of gap, Fermi level and mass by at most 1%. For Al in 54 atoms of Si, a finer k-mesh moved HSE06's by 3%, 1% and under 1%. The array's shape matters. For 147 dopants in two shapes of cell, scaled to one concentration, r²SCAN's change of gap differed by a median of 0.012 eV (28% of it), and for one in ten by over 0.04 eV, or more than its own size. Between two shapes of cell, for 120 donors and acceptors in r²SCAN, the dopant's effect on the Fermi level differed by a median of 0.006 eV (2% of its depth), and for one in ten by over 0.04 eV (9%). Its effect on the mass differed by under 4% of the mass for nine in ten.", "HSE06, a screened hybrid": {"k_mesh": "2×2×2, shifted off Γ", "spin": "It was started with a moment, and the array's moments are all parallel. An edge's level is the two spins' mean.", "outcome": "The dopant mixes so strongly with the host's conduction band that its electrons are neither clearly free nor clearly bound, so they are given no number, Fermi level or mass.", "moment_bohr_magnetons": {"cell": 0.99, "in_the_dopant's_sphere": 0.13, "in_its_neighbours'": 0.18}, "undoped_gap_eV": 2.285, "gap_change_eV": -0.012, "conduction_edge": {"shift_eV": -0.029, "weight_kept_percent": 99, "on_the_dopant_percent": 3.2, "minority_spin_over_majority_eV": 0.049}, "valence_edge": {"shift_eV": -0.017, "weight_kept_percent": 100, "on_the_dopant_percent": 0.6, "minority_spin_over_majority_eV": 0.011}, "gap_between_the_cell's_filled_and_empty_bands_at_the_k_points_run_eV": -0.222, "dopant's_own_levels": [{"shell": "s", "lies": "in the conduction band", "spin": "majority", "mean_eV": 2.39, "range_eV": [2.39, 2.39], "filled_percent": 99, "on_the_dopant_percent": 29}], "energies_looked_at_eV": [-1.0, 4.8], "notes": ["The cell's own gap is negative, as its filled and empty bands overlap."]}, "r²SCAN, a meta-GGA": {"k_mesh": "6×6×6, shifted off Γ", "spin": "It was started with a moment, and lost it.", "outcome": "The dopant mixes so strongly with the host's conduction band that its electrons are neither clearly free nor clearly bound, so they are given no number, Fermi level or mass.", "undoped_gap_eV": 1.933, "gap_change_eV": -0.008, "conduction_edge": {"shift_eV": -0.034, "weight_kept_percent": 99, "on_the_dopant_percent": 3.7}, "valence_edge": {"shift_eV": -0.026, "weight_kept_percent": 99, "on_the_dopant_percent": 0.5}, "notes": ["It may also have a state with a moment, as another method does. Their energies weren't compared."]}, "TASK, a meta-GGA made for band gaps": {"k_mesh": "6×6×6, shifted off Γ", "spin": "It was started with a moment, and the array's moments are all parallel. An edge's level is the two spins' mean.", "outcome": "States that aren't host-like lie at the Fermi level and pin it, so each dopant gives about 0.17 free electrons to the host's conduction band, or 1.3×10²⁰ cm⁻³. That is our estimate of what the band holds once it has one Fermi level with those states, whose own levels are held fixed. The run's coarse k-mesh counts 0.23. It's more sensitive still to the dopant's bonds, which are r²SCAN's in every method. ", "moment_bohr_magnetons": {"cell": 0.75, "in_the_dopant's_sphere": 0.15, "in_its_neighbours'": 0.16}, "undoped_gap_eV": 2.492, "gap_change_eV": -0.019, "conduction_edge": {"shift_eV": -0.037, "weight_kept_percent": 99, "on_the_dopant_percent": 3.7, "minority_spin_over_majority_eV": 0.036}, "valence_edge": {"shift_eV": -0.018, "weight_kept_percent": 100, "on_the_dopant_percent": 0.5, "minority_spin_over_majority_eV": 0.012}, "free_electrons": {"with_the_dopant": {"fermi_level_above_the_conduction_edge_eV": 0.124, "fermi_level_above_the_valence_edge_eV": 2.597}, "undoped_with_rigid_bands": {"fermi_level_above_the_conduction_edge_eV": 0.125, "optical_mass_in_electron_masses": 0.337, "unscreened_plasma_energy_eV": 0.727, "states_at_the_fermi_level_per_eV_cm3": 1.6e+21}}, "dopant's_own_levels": [{"shell": "s", "lies": "in the conduction band", "spin": "majority", "mean_eV": 2.53, "range_eV": [2.34, 2.6], "filled_percent": 77, "on_the_dopant_percent": 31}], "energies_looked_at_eV": [-1.0, 5.2], "notes": ["We couldn't follow the unfolded band at the sampled k-points, where the dopant mixes strongly with it or another band crosses it, so it's given no mass, and its Fermi level takes the host's band as rigid beyond the edge."]}, "LAK, a meta-GGA made for gaps and bonding": {"k_mesh": "6×6×6, shifted off Γ", "spin": "It was started with a moment, and the array's moments are all parallel. An edge's level is the two spins' mean.", "outcome": "States that aren't host-like lie at the Fermi level and pin it, so each dopant gives about 0.24 free electrons to the host's conduction band, or 1.8×10²⁰ cm⁻³. That is our estimate of what the band holds once it has one Fermi level with those states, whose own levels are held fixed. The run's coarse k-mesh counts 0.28. It's more sensitive still to the dopant's bonds, which are r²SCAN's in every method. ", "moment_bohr_magnetons": {"cell": 0.66, "in_the_dopant's_sphere": 0.12, "in_its_neighbours'": 0.14}, "undoped_gap_eV": 2.399, "gap_change_eV": -0.009, "conduction_edge": {"shift_eV": -0.031, "weight_kept_percent": 99, "on_the_dopant_percent": 3.8, "minority_spin_over_majority_eV": 0.019}, "valence_edge": {"shift_eV": -0.023, "weight_kept_percent": 100, "on_the_dopant_percent": 0.5, "minority_spin_over_majority_eV": 0.008}, "free_electrons": {"with_the_dopant": {"fermi_level_above_the_conduction_edge_eV": 0.136, "fermi_level_above_the_valence_edge_eV": 2.527}, "undoped_with_rigid_bands": {"fermi_level_above_the_conduction_edge_eV": 0.137, "optical_mass_in_electron_masses": 0.388, "unscreened_plasma_energy_eV": 0.805, "states_at_the_fermi_level_per_eV_cm3": 2.1e+21}}, "dopant's_own_levels": [{"shell": "s", "lies": "in the conduction band", "spin": "majority", "mean_eV": 2.46, "range_eV": [2.26, 2.55], "filled_percent": 71, "on_the_dopant_percent": 29}], "energies_looked_at_eV": [-1.2, 4.8], "notes": ["We couldn't follow the unfolded band at the sampled k-points, where the dopant mixes strongly with it or another band crosses it, so it's given no mass, and its Fermi level takes the host's band as rigid beyond the edge."]}, "agreement": "The methods that give one disagree on the number of free carriers. At the undoped lattice the gap narrows in HSE06 and TASK, and changes by no more than 0.01 eV in r²SCAN and LAK."}, "run_times": ["PBEsol relaxation of a doped cell in VASP, 6 runs (64 atoms): 183 to 322 s each on 8 vCPUs (AMD EPYC, Intel Xeon).", "r²SCAN relaxation of a doped cell in VASP, 2 runs (64 atoms): 347 to 636 s each on 16 vCPUs (AMD EPYC).", "r²SCAN relaxation of a doped cell in VASP (64 atoms): 1,509 s on 32 vCPUs (AMD EPYC).", "r²SCAN bands of the doped cell in VASP, 2 runs (64 atoms): 380 to 1,005 s each on 32 vCPUs (AMD EPYC).", "r²SCAN stress of the doped cell in VASP (64 atoms): 1,189 s on 32 vCPUs (Intel Xeon).", "r²SCAN stress of the undoped cell in VASP (64 atoms): 580 s on 32 vCPUs (AMD EPYC).", "r²SCAN bands of the undoped cell in VASP (64 atoms): 429 s on 32 vCPUs (Intel Xeon).", "r²SCAN bands of the undoped cell with carriers in a uniform background in VASP (64 atoms): 361 s on 32 vCPUs (AMD EPYC).", "TASK bands of the doped cell in VASP (64 atoms): 910 s on 32 vCPUs (AMD EPYC).", "TASK bands of the undoped cell in VASP (64 atoms): 431 s on 32 vCPUs (Intel Xeon).", "LAK bands of the doped cell in VASP (64 atoms): 1,025 s on 32 vCPUs (AMD EPYC).", "LAK bands of the undoped cell in VASP (64 atoms): 257 s on 32 vCPUs (AMD EPYC).", "HSE06 bands of the doped cell in VASP (64 atoms): 2,957 s on 32 vCPUs (Intel Xeon).", "HSE06 bands of the undoped cell in VASP (64 atoms): 1,143 s on 32 vCPUs (Intel Xeon)."]}